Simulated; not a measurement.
{"fragment": "BBB", "formula": "B3", "face": "CoSi(100)", "about": "Part of a survey of atoms and small clusters of C, B, Si and P, some with N or O, which a precursor or co-reactant might leave in the thermal atomic layer deposition of CoSi on itself. The slab was cut from the crystal at rev-vdW-DF2's lattice (a = 4.419 Å), and is 7.5 Å thick, with its lowest 50% of atoms held and Co and Si outermost. In rev-vdW-DF2 it had the lowest surface energy, by only 1 to 3%, of 29 endings of 6 low-index faces that aren't polar, each in its smallest cell, at chemical potentials midway between those of the film's equilibria with its two neighbouring solids. In rev-vdW-DF2's tests of this slab with Cl, CO and an adatom, a finer k-mesh than the energies' moved an energy of adsorption by up to 0.008 eV (0.5%), a wider cell (where the site was the same) by 0.005 eV (0.3%), and more held layers by 0.01 eV (0.7%), where the percentages are of those energies' mean size. The clean slab has no moment in rev-vdW-DF2, but r²SCAN+rVV10 has a magnetic state that is 20 meV an atom lower, which isn't used.", "method": "Plane-wave PAW DFT. rev-vdW-DF2 made the structures and vibrations, from starts that learned potentials proposed, and r²SCAN+rVV10, optB88-vdW and RPBE are single points on those structures. optB88-vdW is close kin to rev-vdW-DF2, so their agreement shows little, and RPBE has no dispersion, so it binds large fragments too weakly. A star marks what is adsorbed. Each fragment is alone in its cell on a clean face, where a film that grows is crowded and rough. Energies are electronic, with no zero-point energy unless they say so. The slab is Co48Si48, with its lowest 48 atoms held, in a cell of 1.17 nm² by 22.5 Å, with a dipole correction. Its k-mesh is 2×2 shifted for structures and 3×3 for energies, which are extrapolated from a Gaussian smearing of 0.2 eV. Each energy had a search for lower electronic states. rev-vdW-DF2's also tested for a magnet, and the other methods have spin only where it found one. Free molecules and solids were relaxed in rev-vdW-DF2 too, in cells and meshes of their own, and each method has one cutoff for them and the slab. Atoms count as bonded within 1.22 times the sum of their covalent radii plus 0.1 Å, and hollows of different stacking aren't told apart. Wavenumbers are with the slab held still, so by the reduced mass the stretch of a bond to one of its atoms is too low, by up to about half where that atom is much the lighter.", "search": "The learned potential PET-MAD relaxed 112 starts, which were made by docking it at random sites. It then tried 64 changes to the lowest. Another learned potential relaxed 144 more starts. DFT relaxed 6 of the proposed structures. Its state came from none of those searches' starts, but from a second search or a saddle's descent.", "known_errors": ["Against 9 binding energies of H, O and small molecules on Ru, Rh and Ir, derived from measurements, the mean absolute error was 0.33 eV (29% of the mean size) in rev-vdW-DF2, 0.49 (43%) in r²SCAN+rVV10, 0.33 (29%) in optB88-vdW and 0.29 (25%) in RPBE. In rev-vdW-DF2, all of them were too strong. RPBE's error is mostly that of NH₃ and two alkanes, which it binds too weakly or not at all. In rev-vdW-DF2, 7 differences between them of over 0.2 eV (0.61 on average) were 25% off, and 100% had the right sign. So rev-vdW-DF2 missed our pass mark (0.2 eV and 25%, with differences under 50% off and 85% right in sign). Trends between faces are barely tested. No measured case had a halogen, a precursor or a large ligand, or was on Mo or a compound.", "No measured case had B, Si, P, a bare cluster or a C–C scission, and the error in an energy of formation grows with each atom.", "A random 75 early fragments were searched again, about three times as hard and from another seed. In rev-vdW-DF2 that found a state over 0.1 eV lower (3% of a mean formation energy) in 6 of them, by at most 0.8 eV. The larger ones among them had had about 50 to 65 starts on PET-MAD, where later ones have 112."], "first_starts_that_became_something_else_on_PET-MAD": {"cyclo[BBB]*": 21}, "formation_energy_eV": {"reaction": "3 BH3(g) → BBB* + 4.5 H2(g)", "rev-vdW-DF2": -1.92, "r²SCAN+rVV10": -1.93, "optB88-vdW": -1.47, "RPBE": -1.13, "range": "0.80 eV, 50% of their mean size (0.46 eV without RPBE)", "signs": "agree"}, "formation_energy_per_atom_eV": {"rev-vdW-DF2": -0.64, "r²SCAN+rVV10": -0.64, "optB88-vdW": -0.49, "RPBE": -0.38}, "in_rev-vdW-DF2": {"bonded": "B to 4 Co and 3 Si; B to 2 Co and 2 Si (×2)", "bonds_to_the_slab_Å": {"B1–Co(s)": [2.0, 2.05, 2.15, 2.47], "B1–Si(s)": [2.07, 2.16, 2.21], "B2–Si(s)": [2.07, 2.12], "B2–Co(s)": [2.15, 2.23], "B3–Co(s)": [1.91, 2.04], "B3–Si(s)": [2.17, 2.26]}, "own_bonds_Å": {"B1–B2": 1.72, "B2–B3": 1.66}, "bader_charge_e": -1.48, "bader_charges_e": {"B1": -0.59, "B2": -0.55, "B3": -0.34}, "work_function_eV": {"clean": 4.79, "with_it": 5.05}, "d_band_centre_of_the_bonded_atoms_when_clean_eV": -1.21, "largest_move_of_a_slab_atom_Å": 1.54, "wavenumbers_cm-1": "288 327 344 409 482 538 573 772 935", "poses_and_their_eV_above_it_on_the_structures_mesh": [["B to 4 Co and 3 Si; B to 2 Co and 2 Si (×2)", 0.0], ["B to 1 Co and 2 Si; B to 1 Co and 1 Si; B to 2 Co and 1 Si", 0.12], ["B to 2 Co and 1 Si; B to 1 Co and 1 Si; B to 1 Co and 2 Si", 0.12], ["B to 2 Co and 1 Si (×2); B to 3 Co and 2 Si", 0.14], ["B to 2 Co and 1 Si (×2); B to 1 Co and 2 Si", 0.14]], "structure_Å": "B1 0.00 0.00 -0.44; B2 -1.31 0.54 0.53; B3 -2.66 -0.43 0.72; Si(s) 1.32 0.14 -2.20; Co(s) -0.90 1.05 -2.08; Co(s) -1.65 -1.12 -0.91; Co(s) 1.33 2.04 -0.84; Si(s) 0.42 -2.11 -0.60; Si(s) 0.54 1.18 1.17; Co(s) 1.91 -0.45 -0.05; Si(s) -2.93 1.25 -0.63; Co(s) -1.21 2.62 -0.01; Si(s) -3.28 -2.51 0.10; Co(s) -4.40 -0.45 -0.05"}, "doubts": ["Some of these results are doubtful; see the notes after them."], "notes_on_the_results": {"doubts": ["It moves an atom of the slab by 1.54 Å, so it doesn't simply lie on the face as that was cut.", "It has an atom of B sunk below the slab's outer ones, and lies 0.12 eV in rev-vdW-DF2 under its lowest pose without that. Sites under a face weren't sought, so another face's or fragment's may have been missed."]}, "run_times": ["a search for a fragment's poses with the learned potential PET-MAD (99 atoms): 631 s on 16 vCPUs (AMD EPYC).", "relaxations with a learned potential, and not DFT (99 atoms): 18 s on one shared H100.", "rev-vdW-DF2 relaxation of a slab, 7 runs (96 to 99 atoms): 26 to 114 s each on 16 vCPUs (AMD EPYC).", "rev-vdW-DF2 single point on a slab, with a search for lower electronic states, 3 runs (96 to 99 atoms): 20 to 2,978 s each on 16 vCPUs (AMD EPYC, Intel Xeon).", "r²SCAN+rVV10 single point on a slab, with a search for lower electronic states, 2 runs (96 to 99 atoms): 140 to 172 s each on 16 vCPUs (AMD EPYC).", "optB88-vdW single point on a slab, with a search for lower electronic states, 2 runs (96 to 99 atoms): 38 to 81 s each on 16 vCPUs (AMD EPYC).", "RPBE single point on a slab, with a search for lower electronic states, 2 runs (96 to 99 atoms): 33 to 42 s each on 16 vCPUs (AMD EPYC).", "rev-vdW-DF2 force constants of an adsorbate by finite differences in the DFT code (99 atoms): 352 s on 16 vCPUs (Intel Xeon)."]}